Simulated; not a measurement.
{"formula": "Na2Y(CO3)F3", "space_group": "Pbca", "property": "electric field gradients and quadrupole couplings", "method": {"name": "r²SCAN", "program": "dft", "known_error": "In our tests on 74 crystals, 83 quadrupole couplings of various elements lay typically 10% from the measured ones, and within 25% four times in five, though small ones can be far off."}, "notes": ["The gradients are for atoms at rest. Vzz is the tensor's principal value of largest size. A coupling is the size of eQVzz/h, for the isotope's tabulated quadrupole moment Q (Stone, IAEA, INDC(NDS)-0833, 2021). A site's number counts its element's sites in the structure's order.", "The remaining notes are on the crystal's structure and ground state.", "The gap in r²SCAN is typically 20 to 30% too narrow, by our tests."], "caution": "Some of these results are doubtful; see the notes after them.", "values": {"sites": {"Na1": {"Vzz_1e21_V_per_m2": -0.8, "asymmetry": 0.71, "Vzz_axis": "at 34° to its shortest bond (to F)", "isotope": "23Na", "quadrupole_coupling_size_MHz": 2.01, "highest_NQR_line_MHz": 1.08}, "Na2": {"Vzz_1e21_V_per_m2": -1.18, "asymmetry": 0.67, "Vzz_axis": "towards a neighbouring O", "isotope": "23Na", "quadrupole_coupling_size_MHz": 2.98, "highest_NQR_line_MHz": 1.6}, "Y": {"Vzz_1e21_V_per_m2": 3.13, "asymmetry": 0.64}, "C": {"Vzz_1e21_V_per_m2": 3.0, "asymmetry": 0.32}, "O1": {"Vzz_1e21_V_per_m2": -12.1, "asymmetry": 0.92, "isotope": "17O", "quadrupole_coupling_size_MHz": 7.51, "highest_NQR_line_MHz": 2.01}, "O2": {"Vzz_1e21_V_per_m2": 11.5, "asymmetry": 0.81, "isotope": "17O", "quadrupole_coupling_size_MHz": 7.14, "highest_NQR_line_MHz": 1.95}, "O3": {"Vzz_1e21_V_per_m2": 12.1, "asymmetry": 0.6, "isotope": "17O", "quadrupole_coupling_size_MHz": 7.51, "highest_NQR_line_MHz": 2.12}, "F1": {"Vzz_1e21_V_per_m2": -2.84, "asymmetry": 0.38}, "F2": {"Vzz_1e21_V_per_m2": -2.14, "asymmetry": 0.88}, "F3": {"Vzz_1e21_V_per_m2": 2.47, "asymmetry": 0.85}}}, "structure": {"cell": {"a": 6.439, "b": 10.62, "c": 14.033}, "sites": [["Na", "8c", 0.0543, 0.0065, 0.1059], ["Na", "8c", 0.2352, 0.7213, 0.756], ["Y", "8c", 0.0035, 0.1842, 0.4856], ["C", "8c", 0.0041, 0.518, 0.1756], ["O", "8c", 0.0011, 0.0615, 0.7422], ["O", "8c", 0.0505, 0.1336, 0.3147], ["O", "8c", 0.0697, 0.0129, 0.5901], ["F", "8c", 0.1529, 0.6253, 0.479], ["F", "8c", 0.1954, 0.22, 0.102], ["F", "8c", 0.2073, 0.1599, 0.9203]], "relaxed_in": "r²SCAN", "starting_structure": "a calculated one from the Materials Project"}, "ground_state": {"method": "r²SCAN", "program": "dft", "energy_above_hull_meV_per_atom": 0, "magnetic_order": "none"}, "notes_on_the_results": {"notes": ["Where the asymmetry is near 1, Vzz's sign and axis say little."]}, "run_times": {"this_property": ["r²SCAN single point with electric field gradients (80 atoms, 54 k-points): 47 s on 16 vCPUs (Intel Xeon)."]}}